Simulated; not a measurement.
{"formula": "Ca3SnN", "space_group": "Pm-3m", "property": "magnetic moments under pressure", "method": {"name": "r²SCAN, from cells of slightly less and more volume with the shape and atoms relaxed, at 0 K", "program": "dft", "known_error": "In our tests of r²SCAN on three strongly magnetic metals, the net moment's fall with pressure was within 12% of the measured one in two of them, but three times too small in YFe₂, and in 29 crystals whose d ln m/d ln V was 1 or more, another meta-GGA found no magnetic order in half, and typically differed by a factor of two in the rest."}, "notes": ["The values leave out spin–orbit coupling."], "caution": "The crystal's structure or ground state is in some doubt; see the notes after the results.", "structure": {"cell": {"a": 4.885}, "sites": [["Ca", "3c", 0, 0.5, 0.5], ["Sn", "1a", 0, 0, 0], ["N", "1b", 0.5, 0.5, 0.5]], "relaxed_in": "r²SCAN", "starting_structure": "a calculated one from the Alexandria database"}, "values": {"log_moment_slope_with_log_volume": 0.62, "hydrostatic_bulk_modulus_GPa": 58.1}, "ground_state": {"method": "r²SCAN", "program": "dft", "energy_above_hull_meV_per_atom": 0, "magnetic_order": "ferromagnetic"}, "notes_on_the_results": {"notes": ["With 2% less and more volume (steps of 0.02 in ln V), and the shape and atoms relaxed, in the same magnetic order, the pressure changes by +1.21 and −1.11 GPa, which is a bulk modulus of 58.1 GPa.", "The integral of the spin density's size, which is 0.09 μB per atom, changes by −1.13% when squeezed and by +1.37% when stretched, so d ln m/d ln V is 0.62. The net moment changes by −0.004 and +0.005 μB per formula unit.", "The remaining notes are on the crystal's structure and ground state.", "Learned potentials relaxed some other structures of this formula and put them higher, and DFT didn't calculate them, so one may still be lower.", "DFT often gives a metal weak moments that the real one lacks, so this one's may not be real.", "Spin–orbit coupling takes the ground state's largest spin moment from 0.27 to 0.09 μB."]}, "run_times": {"this_property": ["r²SCAN relaxation in a fixed cell, 2 runs (5 atoms, 686 k-points, spin-polarised, 1 step): 14 s each on 4 vCPUs (AMD EPYC).", "r²SCAN relaxation in a fixed cell (5 atoms, 686 k-points, spin-polarised, 1 step): 6 s on 16 vCPUs (AMD EPYC).", "Together these used 3.5 vCPU-minutes."]}}